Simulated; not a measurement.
{"formula": "Sr4CuIn3", "space_group": "Pmm2", "property": "optical response and colour of a metal", "method": {"name": "r²SCAN", "program": "dft", "known_error": "In our tests on 21 metals, its reflectance near 633 nm missed the measured one by 4 percentage points in the median, but by 19 to 28 in copper, TiN and AuAl₂, and in an earlier test by 38 in VN."}, "notes": ["The spectrum is that of independent particles, without local fields or spin–orbit coupling. The free electrons' damping isn't calculated, but taken as 0.1 eV. The transitions between bands are smeared by 0.1 eV, and their lifetimes, which would smooth peaks and dips, are left out.", "A reflectance is a flat surface's at normal incidence, and the colour is that of its mirror reflection in daylight. They and ε are means over polarisations. The film is free-standing and has that mean ε, and the sunlight is AM1.5G. The sphere is far smaller than the wavelength, and a value for a range is a mean over photon energy. The dip is the lowest clear local minimum from 390 to 750 nm, and its place is only rough.", "The lowest plasmon is taken as the first energy at which ε₁ rises through zero with an ε₂ under 2, or under 5 if that zero is sharp. The strongest peak of energy loss can lie far higher. Over 8 eV ε₁ often grazes zero, so the plasmon can be many eV wide, and another zero could have counted. Its energy hasn't been tested against measurement."], "values": {"unscreened_plasma_energy_of_free_electrons_eV": 2.97, "least_unscreened_plasma_energy_over_polarisations_eV": 1.17, "polarisation_of_plasmon_and_onset": "along a", "lowest_plasmon_eV": 10.03, "interband_onset_eV": null, "reflectance_percent": {"450 nm": 45, "550 nm": 44, "633 nm": 52, "650 nm": 54}, "permittivity_at_633_nm": {"ε1": -4.0, "ε2": 10}, "dip_in_reflectance": {"wavelength_nm": 530, "reflectance_percent": 44}, "interband_ε2": {"0.5 eV": 41, "0.75 eV": 32, "1 eV": 21, "1.25 eV": 18, "1.5 eV": 17, "2 eV": 9.5, "3 eV": 6.8, "5 eV": 4.0}, "plasmonic_quality_−ε1/ε2_at_633_nm": 0.39, "colour_CIELAB": {"L*": 74, "a*": 5, "b*": -1, "C*": 5}, "sunlight_absorbed_by_an_opaque_piece_percent": 44, "daylight_through_a_10_nm_film_percent": 42, "width_of_hyperbolic_range_eV": 0.11, "absorption_of_a_small_sphere_in_water_um2_per_um3": {"400 to 700 nm": 32, "700 to 1350 nm": 8.3}, "mean_interband_ε2_from_800_to_2500_nm": 25}, "structure": {"cell": {"a": 4.58, "b": 4.868, "c": 12.357}, "sites": [["Sr", "1a", 0, 0, 0], ["Sr", "1b", 0, 0.5, 0.2953], ["Sr", "1c", 0.5, 0, 0.5118], ["Sr", "1d", 0.5, 0.5, 0.788], ["Cu", "1a", 0, 0, 0.6892], ["In", "1b", 0, 0.5, 0.5938], ["In", "1c", 0.5, 0, 0.2208], ["In", "1d", 0.5, 0.5, 0.0727]], "relaxed_in": "r²SCAN", "starting_structure": "a calculated one from the Alexandria database"}, "ground_state": {"method": "r²SCAN", "program": "dft", "energy_above_hull_meV_per_atom": 53, "magnetic_order": "none"}, "notes_on_the_results": {"notes": ["The free electrons' plasma energy is 2.97 eV (4.3 along a, 2.6 along b and 1.2 along c). The plasmon is given for light polarised along a, where the crystal conducts best. That polarisation's ε₁ first rises through zero at 3.81 eV, but with an ε₂ of 3.6 that is too damped to count as a plasmon. With such a loss a zero counts only if its width is under a fifth of its energy, and this one's width is 2.74 eV. The lowest zero that is sharp, or has little loss, is the plasmon at 10.03 eV. By axis, the lowest plasmons are: none under 8 eV (a zero at 3.81 eV is too damped) along a, none under 8 eV (a zero at 0.44 eV is too damped) along b and 3.30 eV (a zero at 0.11 eV is too damped) along c.", "For light polarised along a, the ε₂ of the transitions between bands is already over 1 at 0.3 eV, the lowest energy that is looked at, so no onset is given. A clear window, in which it stays under 1 just above the plasmon, is looked for only where the plasmon lies under 5 eV.", "At 633 nm, depending on the polarisation, it reflects 50% along a, 51% along b and 56% along c, a contrast of 6 points.", "The absorption of a small sphere of it in water has no strong, clear peak between 0.5 and 5 eV, but rises to 92 μm² per μm³ by 5 eV. The sphere's plasmon needs ε₁ near −3.5 and a small ε₂.", "From 0.31 eV to 0.42 eV the crystal is hyperbolic: ε₁ is negative for one polarisation and positive for another, and in both larger in size than ε₂. The loss matters least at 0.36 eV, where ε is −146 + 103i along a, −22 + 52i along b and 34 + 31i along c. Its lower end is set by the positive ε₁, and just beyond it ε is 30 + 31i along c. Its upper end is set by the positive ε₁, and just beyond it ε is 35 + 35i along c."]}, "run_times": {"this_property": ["r²SCAN single point with independent-particle optics (8 atoms, 240 k-points, 120-point k-mesh for the optics, 145 bands, k·p interpolation between the k-points): 2.2 min on 4 vCPUs (AMD EPYC)."]}}